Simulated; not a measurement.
{"formula": "Rb2NaCrF6", "space_group": "Fm-3m", "property": "refractive index and optical absorption", "method": {"name": "r²SCAN+U by independent particles, moved to HSE06's gap, without excitons, local fields, phonons or spin–orbit coupling", "program": "dft", "known_error": "We have no test on magnets, and in our tests on 54 other crystals with direct gaps over 1.2 eV, it missed the refractive index measured below the gap by 3% on average."}, "notes": ["In a magnet one shift for all transitions is crude, and those within an ion's own shell, which colour many such crystals, are missing.", "The onsets share the error of HSE06's gap. In our tests on 44 magnetic insulators of 3d metals, HSE06 missed the measured gap, mostly an edge of absorption, by 0.7 eV on average, and was usually too wide.", "The remaining notes are on the crystal's structure and ground state.", "In our tests on five chlorides and bromides, the gap in r²SCAN with a U was up to 1.5 eV too narrow. We have tested no fluoride, whose gap may be several eV too narrow.", "r²SCAN+U can choose the wrong magnetic order, or give one to a crystal that really has none."], "caution": "The crystal's structure or ground state is in some doubt; see the notes after the results.", "values": {"refractive_index_at_long_wavelengths": 1.48, "electronic_permittivity": 2.18, "refractive_index_at_589_nm": 1.48, "abbe_number": 87, "onset_of_direct_absorption_at_1_per_μm_eV": 8.43, "onset_above_band_gap_eV": 2.59, "onset_of_direct_absorption_at_10_per_μm_eV": 8.61, "direct_absorption_at_589_nm_per_μm": 0, "efficiency_of_an_ideal_solar_cell_0.5_μm_thick_by_direct_absorption_percent": 0.0}, "structure": {"cell": {"a": 8.398}, "sites": [["Rb", "8c", 0.25, 0.25, 0.25], ["Na", "4a", 0, 0, 0], ["Cr", "4b", 0.5, 0.5, 0.5], ["F", "24e", 0.2712, 0, 0]], "relaxed_in": "r²SCAN+U (U = 1 eV on Cr)", "starting_structure": "a measured one from the Crystallography Open Database"}, "ground_state": {"method": "r²SCAN+U", "program": "dft", "energy_above_hull_meV_per_atom": 0, "magnetic_order": "ferromagnetic", "kind_of_order_is_decided_in_this_method": false}, "notes_on_the_results": {"notes": ["Every transition is moved up by 1.74 eV, which makes the least direct gap 5.84 eV, as in HSE06. That is also its band gap.", "The transition across r²SCAN+U's least direct gap, at X, is forbidden or nearly so: its Kane energy 2|p|²/m is under 0.01 eV. The first transition at that point whose mean Kane energy is 1 eV or more lies 3.04 eV higher.", "Direct absorption that is under 1 per μm, but can still matter in a thick piece, begins at the least direct gap of 5.84 eV.", "Up to 13 eV, the mean ε₂, smoothed, has peaks of 1.4 at 8.8 eV, 3.0 at 9.9 eV and 2.1 at 11.3 eV.", "The remaining notes are on the crystal's structure and ground state.", "The magnetic order is undecided, since the lowest states are too close to rank with confidence.", "The gap depends on the order: in r²SCAN+U and on the same k-points, another state, with opposed spins and no net moment, has a gap that is 0.07 eV wider."]}, "run_times": {"this_property": ["HSE06 single point (10 atoms, 4×4×4 k-mesh, spin-polarised): 15 s on 16 vCPUs (AMD EPYC).", "r²SCAN+U single point with independent-particle optics, 2 runs (10 atoms, 432 k-points, spin-polarised): 21 s (1 k-point for the optics, 24 empty bands) and 2.4 min (37 empty bands) on 4 vCPUs (AMD EPYC).", "Together these used 15 vCPU-minutes."]}}